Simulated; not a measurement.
{"formula": "Gd3Mg3CuAl2", "space_group": "P-62m", "property": "plasma frequency and Fermi velocity", "method": {"name": "r²SCAN", "program": "The DFT code and BoltzTraP2 26.3.1", "known_error": "In our tests on 28 metals, its plasma frequencies missed the measured ones by 13% in the median and were mostly too high, most of all in the magnets Fe and FeSn, at 1.7 and 2.6 times the measured."}, "notes": ["BoltzTraP2 interpolated the bands from 398 irreducible k-points. The sums over the Fermi surface are at 300 K, without spin–orbit coupling. The plasma frequency is Drude's, unscreened. All electrons are taken to have one mean free path λ, which isn't calculated. Correlations that make electrons heavier are left out.", "These are the figures of the magnetic order that is given, and can change much with that order.", "The remaining notes are on the crystal's structure and ground state.", "r²SCAN can choose the wrong magnetic order in a metal."], "caution": "The crystal's structure or ground state is in some doubt; see the notes after the results.", "values": {"plasma_frequency_eV": 2.21, "rms_fermi_velocity_1e5_m_per_s": 3.26, "resistivity_times_mean_free_path_1e-16_ohm_m2": 37.7, "lowest_plasma_frequency_eV": 1.4, "highest_plasma_frequency_eV": 3.28, "resistivity_times_mean_free_path_along_best_axis_1e-16_ohm_m2": 18.7, "resistivity_times_mean_free_path_along_worst_axis_1e-16_ohm_m2": 76.9}, "structure": {"cell": {"a": 7.4, "c": 4.431}, "sites": [["Gd", "3f", 0.4096, 0, 0], ["Mg", "3g", 0.7626, 0, 0.5], ["Cu", "1a", 0, 0, 0], ["Al", "2d", "1/3", "2/3", 0.5]], "relaxed_in": "r²SCAN", "starting_structure": "a calculated one from the Open Quantum Materials Database"}, "ground_state": {"method": "r²SCAN", "program": "dft", "energy_above_hull_meV_per_atom": 22, "magnetic_order": "antiferromagnetic", "kind_of_order_is_decided_in_this_method": false}, "notes_on_the_results": {"notes": ["The plasma frequency is 1.40 eV in the ab plane and 3.28 along c, with a root mean square of 2.21. On their own k-mesh, these sums have 0.41 states per eV and atom at the Fermi level.", "The resistivity times λ is 76.9 × 10⁻¹⁶ Ω m² in the ab plane and 18.7 along c, with a harmonic mean of 37.7.", "The remaining notes are on the crystal's structure and ground state.", "The magnetic order is undecided, since the lowest states are too close to rank with confidence.", "In its magnetic order, a distortion shifts atoms by up to 0.01 Å, which is averaged out in the structure that is given."]}, "run_times": {"this_property": ["r²SCAN single point with band energies, 5 runs (18 atoms, 288 k-points, spin-polarised): from 76 s (bands at 165 k-points) to 4.9 min (bands at 320 k-points) on 16 vCPUs, summing to 13 min.", "BoltzTraP2, band interpolation and Boltzmann transport, 3 runs (18 atoms, 20 bands): from 4 s (56 irreducible k-points) to 4 s (398 irreducible k-points) on 4 vCPUs (AMD EPYC), summing to 12 s.", "Together these used 3.4 vCPU-hours."]}}